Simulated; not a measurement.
{"formula": "ScPtAlSi", "space_group": "Cmc2_1", "property": "electric field gradients and quadrupole couplings", "method": {"name": "r²SCAN", "program": "dft", "known_error": "These runs use's own PAW data, which differ from the ground state's."}, "notes": ["The gradients are for atoms at rest. Vzz is the tensor's principal value of largest size. A coupling is the size of eQVzz/h, for the isotope's tabulated quadrupole moment Q (Stone, IAEA, INDC(NDS)-0833, 2021).", "Spin–orbit coupling is left out, which can move the gradients at and beside Pt. In our tests it moved some heavy elements' by next to nothing, and Bi's in Bi₂Se₃ by over half.", "We haven't compared a gradient at Pt with measurement, so the known error doesn't cover it."], "caution": "Some of these results are doubtful; see the notes after them.", "values": {"sites": {"Sc": {"Vzz_1e21_V_per_m2": -2.76, "asymmetry": 0.9, "isotope": "45Sc", "quadrupole_coupling_size_MHz": 14.7, "highest_NQR_line_MHz": 2.88}, "Pt": {"Vzz_1e21_V_per_m2": 12.9, "asymmetry": 0.16, "Vzz_axis": "at 31° to its shortest bond (to Si)"}, "Al": {"Vzz_1e21_V_per_m2": 1.52, "asymmetry": 0.25, "isotope": "27Al", "quadrupole_coupling_size_MHz": 5.39, "highest_NQR_line_MHz": 1.6}, "Si": {"Vzz_1e21_V_per_m2": 0.96, "asymmetry": 0.32}}}, "structure": {"cell": {"a": 4.168, "b": 9.676, "c": 6.453}, "sites": [["Sc", "4a", 0, 0.0778, 0], ["Pt", "4a", 0, 0.2074, 0.4951], ["Al", "4a", 0, 0.3746, 0.1937], ["Si", "4a", 0, 0.3673, 0.7932]], "relaxed_in": "r²SCAN", "starting_structure": "a calculated one from the Open Quantum Materials Database"}, "ground_state": {"method": "r²SCAN", "program": "dft", "energy_above_hull_meV_per_atom": 89, "magnetic_order": "none"}, "notes_on_the_results": {"notes": ["By Löwdin's projections in the DFT code, Pt's d orbitals hold 8.97 electrons, and dxy + dx²−y² − (dxz + dyz)/2 − dz² is +0.04, with z along the axis of Vzz. These counts move charge from anions to cations, so they compare only between sites with like neighbours, and to about 0.03 electron. A positive imbalance makes Vzz more positive, but uneven p orbitals, which aren't counted, often outweigh it.", "The gradient at Pt is what is left of large parts that cancel.", "At Sc, Al and Si, a coarser mesh of k-points may change the gradient by up to a quarter, or by 0.04 × 10²¹ V/m² where it is small.", "Where the asymmetry is near 1, Vzz's sign and axis say little."]}, "run_times": {"this_property": ["r²SCAN single point with electric field gradients (8 atoms, 3,240 k-points): 3.8 min on 4 vCPUs (Intel Xeon).", "r²SCAN single point with electric field gradients on a coarser k-mesh as a check (8 atoms, 1,350 k-points): 81 s on 4 vCPUs (Intel Xeon).", "r²SCAN single point (8 atoms, 750 k-points): 49 s on 4 vCPUs (Intel Xeon).", "Together these used 24 vCPU-minutes."]}}